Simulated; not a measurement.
{"formula": "C8H6O3W", "space_group": "P2_1/c", "property": "relaxed structure and formation energy", "method": {"name": "r²SCAN+rVV10", "program": "dft", "known_error": "On molecular and organic crystals with hydrogen in our tests, none with a Hubbard U, it put 14 formation energies 0.1 eV per atom below their measured enthalpies, and made volumes 5% too small, on average. Its competing phases and elements may have used any of our builds. Put on one zero, their energies agreed within 0.13 meV per atom in nine of ten, but about one magnetic run in fifty ended in another state."}, "notes": ["The values with spin–orbit coupling rest on a further run, with no atom moved. All the others leave it out.", "The hull is built from a list of measured and predicted phases of these elements, in the same method. Most of those were relaxed by a learned potential and then loosely by DFT, which in a few left the potential's cell as it was.", "In our tests the cohesive energies of 22 transition metals missed by 0.4 eV per atom on average, and a compound carries its elements' errors in proportion.", "The formation energy leaves out zero-point energy, which matters with so much hydrogen.", "The cohesive energy is relative to free atoms, and not to free molecules.", "An organic compound can lie far above the hull and still keep, since its bonds change only over high barriers.", "The groups are judged by their atoms' distances, and leave out bonds to metals.", "A label such as H1 counts that element's sites, in the structure's order.", "The formation energy is relative to bcc W, H₂ molecules, graphite and O₂ molecules.", "Our list of phases has no other structure of this formula, so none was compared.", "In a crystal of molecules, the gap in r²SCAN+rVV10 was typically 35 to 45% narrower than by G₀W₀ in our tests."], "structure": {"cell": {"a": 6.703, "b": 10.831, "c": 11.747, "beta": 108.69}, "sites": [["W", "4e", 0.0402, 0.2418, 0.2009], ["H", "4e", 0.0178, 0.6586, 0.6991], ["H", "4e", 0.2412, 0.1768, 0.0095], ["H", "4e", 0.2854, 0.0868, 0.5842], ["H", "4e", 0.3375, 0.0306, 0.2053], ["H", "4e", 0.4081, 0.0872, 0.8261], ["H", "4e", 0.445, 0.1763, 0.4008], ["C", "4e", 0.0679, 0.6552, 0.1844], ["C", "4e", 0.1736, 0.6321, 0.874], ["C", "4e", 0.1715, 0.6346, 0.4107], ["C", "4e", 0.2891, 0.2079, 0.1017], ["C", "4e", 0.3136, 0.1675, 0.641], ["C", "4e", 0.3401, 0.1302, 0.2053], ["C", "4e", 0.3787, 0.1675, 0.7686], ["C", "4e", 0.3953, 0.2076, 0.3087], ["O", "4e", 0.1249, 0.6043, 0.1141], ["O", "4e", 0.2951, 0.5554, 0.915], ["O", "4e", 0.2938, 0.5702, 0.4758]], "relaxed_in": "r²SCAN+rVV10", "before_relaxation": {"source": "a measured one from the Crystallography Open Database", "space_group": "P2_1/c", "cell": {"a": 6.798, "b": 10.968, "c": 12.081, "beta": 108.66}, "sites": [["W", "4e", 0.0392, 0.2426, 0.1992], ["H", "4e", 0.008, 0.65, 0.722], ["H", "4e", 0.226, 0.198, 0.015], ["H", "4e", 0.254, 0.099, 0.595], ["H", "4e", 0.326, 0.047, 0.199], ["H", "4e", 0.414, 0.109, 0.826], ["H", "4e", 0.42, 0.168, 0.373], ["C", "4e", 0.0718, 0.6585, 0.1872], ["C", "4e", 0.1733, 0.6333, 0.8774], ["C", "4e", 0.1733, 0.6364, 0.4089], ["C", "4e", 0.2793, 0.2098, 0.1009], ["C", "4e", 0.3089, 0.1699, 0.6422], ["C", "4e", 0.3287, 0.1294, 0.1994], ["C", "4e", 0.3751, 0.1731, 0.7664], ["C", "4e", 0.3856, 0.2034, 0.3007], ["O", "4e", 0.1285, 0.6115, 0.1199], ["O", "4e", 0.2939, 0.5594, 0.9193], ["O", "4e", 0.2957, 0.5744, 0.4708]]}}, "values": {"formation_energy_eV_per_atom": -0.253, "energy_above_hull_meV_per_atom": 374, "cohesive_energy_eV_per_atom": 5.4, "band_gap_eV": 3.63, "gap_is_direct": false, "least_direct_gap_eV": 3.64, "density_g_per_cm3": 2.75, "volume_Å3_per_atom": 11.22, "magnetic_order": "none", "formation_energy_with_spin_orbit_eV_per_atom": -0.248, "band_gap_with_spin_orbit_eV": 3.6, "least_direct_gap_with_spin_orbit_eV": 3.6, "covalent_groups_of_non_metals_per_formula_unit": {"C5H5": 1, "CO": 3}, "dimensions_of_bonding": 0, "is_polar": false, "nearest_neighbours_Å": {"H–C": 1.08, "C–O": 1.16, "W–H": 1.73}, "neighbours": {"W": "1 H at 1.73 Å and 8 C (3 at 1.96 to 1.97 and 5 at 2.33 to 2.38 Å)", "H1": "1 W at 1.73 Å", "H2, H3, H4, H5 and H6": "1 C at 1.08 Å", "C1, C2 and C3": "1 O at 1.16 Å and 1 W at 1.96 to 1.97 Å (O–C–W 178 to 179°)", "C4, C5, C6, C7 and C8": "1 H at 1.08 Å, 2 C at 1.42 to 1.43 Å (C–C–C 108°) and 1 W at 2.33 to 2.38 Å", "O1, O2 and O3": "1 C at 1.16 Å"}, "lowest_mixture_of_other_formulas": [{"formula": "CH4", "space_group": "I-43m", "share_of_atoms": 0.384, "formation_energy_eV_per_atom": -0.258, "structure_is_from": "the Materials Project"}, {"formula": "C", "share_of_atoms": 0.368}, {"formula": "W17O47", "space_group": "P2/m", "share_of_atoms": 0.209, "formation_energy_eV_per_atom": -2.324, "structure_is_from": "the Materials Project"}, {"formula": "H2O", "space_group": "R-3", "share_of_atoms": 0.039, "formation_energy_eV_per_atom": -1.067, "structure_is_from": "the Materials Project"}], "energy_above_that_mixture_meV_per_atom": 374}, "measured": ["Measured at 178 K: a = 6.798 Å, b = 10.968 Å, c = 12.081 Å and β = 108.66° (Burchell et al., Dalton Transactions, 2009; COD 7001752). The relaxed volume is 5.3% smaller. In the measured cell, the relaxed fractional coordinates put every atom but H within 0.11 Å of its measured place, and every H within 0.34 Å. A measured place of H is often rough, above all where it was found with X-rays, which hardly see H and put it too near the atom that it is bonded to. One C atom's nearest O in the measured crystal lies at 1.13 Å, and in the relaxed one those two lie 1.16 Å apart. Either the calculation or the measurement may be at fault, since published coordinates are often much less sure than the cell."], "notes_on_the_results": {"notes": ["DFT reaches this structure both by itself and after a learned potential has taken the relaxation's first steps. No distortion of lower symmetry was looked for, except any that an order of spins or orbitals brings, so the crystal may be unstable against one.", "Its volume ends 5% smaller than in the measured structure from which it began. The calculation leaves out thermal and zero-point expansion.", "The strongest bonds, judged by their lengths, form separate WH₆C₈O₃ groups, and the shortest contact between those is H–H at 2.25 Å. Between atoms other than H it is C–O at 2.96 Å.", "No moments survive from a start with parallel spins.", "The band gap is indirect, from Γ to the zone-boundary point k = (0.5, 0, 0). The least direct gap lies at Γ. Here k is in the reciprocal axes of the conventional cell."]}, "run_times": {"relaxation_and_ground_state": ["The learned potential PET-MAD, first guess at the structure, which DFT may not use (72 atoms): 29 s on 4 vCPUs (Intel Xeon).", "r²SCAN+rVV10 single point, 3 runs (72 atoms): from 7 s (12 k-points) to 15 s (16 k-points, spin-polarised) on 16 vCPUs, summing to 34 s.", "r²SCAN+rVV10 relaxation, 4 runs (72 atoms): from 18 s (12 k-points, 9 steps) to 54 s (48 k-points, 2 steps) on 16 vCPUs, summing to 2.2 min.", "r²SCAN+rVV10 single point with band energies, 2 runs (72 atoms, 16 k-points): 25 s (bands at 62 k-points) and 27 s (bands at 17 k-points) on 16 vCPUs.", "r²SCAN+rVV10+SOC single point with band energies (72 atoms, 12 k-points, bands at 14 k-points): 29 s on 16 vCPUs (AMD EPYC).", "Together these used 68 vCPU-minutes."]}}